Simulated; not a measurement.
{"formula": "(NH4)2Mg3(SO4)3(OH)2·2H2O", "space_group": "Cmc2_1", "property": "point defect", "of": {"defect": "interstitial N"}, "method": {"name": "r²SCAN+rVV10 supercell at one k-point, searched from several starting structures in PBEsol, corrected for its size, and set against HSE06's band edges", "program": "VASP 6.6.1, with our DFT code for the band edges and the permittivity, and pydefect 0.10.1 for the correction"}, "notes": ["Charges from +1 to −3 were calculated, in a supercell of 152 atoms whose images lie 9.7 Å apart. There, at one mean-value k-point, away from Γ, VASP relaxed 22 defect structures with PBEsol, and then, with r²SCAN+rVV10, the best at each charge that the defect held. A relaxation stops, often at its first step in the second functional, once it is predicted to gain under 4 meV more in the first or 8 meV in the second, and that gain is counted. One that runs out of steps may have up to 50 meV left. The size correction (after Kumagai and Oba) uses a static permittivity of 5.7 to 8.6 by axis.", "Only its likeliest places were calculated, so a lower one may have been missed. Only the nearest neighbours are listed, so longer bonds may be left out.", "The remaining notes are on the crystal's structure and ground state.", "The gap in r²SCAN+rVV10 is typically 20 to 30% too narrow, by our tests."], "caution": "Some of these results are doubtful; see the notes after them.", "structure": {"cell": {"a": 17.955, "b": 7.447, "c": 9.773}, "sites": [["N", "8b", 0.1943, 0.0357, 0.0023], ["H", "4a", 0, 0.1958, 0.5068], ["H", "4a", 0, 0.473, 0.7565], ["H", "8b", 0.084, 0.1664, 0.7125], ["H", "8b", 0.1631, 0.2575, 0.7113], ["H", "8b", 0.1571, 0.0532, 0.5458], ["H", "8b", 0.219, 0.0207, 0.4177], ["H", "8b", 0.1677, 0.1528, 0.9777], ["H", "8b", 0.2354, 0.059, 0.0731], ["Mg", "4a", 0, 0.1984, 0.26], ["Mg", "8b", 0.085, 0.4602, 0.5432], ["S", "4a", 0, 0.1879, 0.939], ["S", "8b", 0.1725, 0.2994, 0.2694], ["O", "4a", 0, 0.0772, 0.8125], ["O", "4a", 0, 0.0707, 0.0606], ["O", "4a", 0, 0.3074, 0.4555], ["O", "4a", 0, 0.4531, 0.1753], ["O", "8b", 0.0672, 0.3026, 0.9363], ["O", "8b", 0.1136, 0.1605, 0.2592], ["O", "8b", 0.1189, 0.2325, 0.6549], ["O", "8b", 0.1605, 0.4091, 0.3931], ["O", "8b", 0.1711, 0.413, 0.1447], ["O", "8b", 0.2455, 0.209, 0.279]], "relaxed_in": "r²SCAN+rVV10", "starting_structure": "a measured one from the Crystallography Open Database"}, "values": {"stable_charges": null, "transition_levels": null, "formation_energy_with_fermi_level_at_valence_band_top_eV": null, "formation_energy_with_fermi_level_in_mid_gap_eV": null}, "ground_state": {"method": "r²SCAN+rVV10", "program": "our DFT code", "energy_above_hull_meV_per_atom": 0, "magnetic_order": "none"}, "notes_on_the_results": {"notes": ["The band edges are HSE06's, by our DFT code, 7.2 eV apart. Aligned by the mean electrostatic potential, HSE06's valence-band top lies 0.84 eV below r²SCAN+rVV10's, and its conduction-band bottom 0.48 eV above r²SCAN+rVV10's, whose gap is 5.91 eV with the supercell's settings. Unless it is said below, a deep level stays put while those edges move, so its depth changes by that edge's shift.", "The defect's levels aren't settled, since at a charge of +1, 0, −1, −2 and −3 a run didn't finish or didn't settle.", "The study goes on without counting those runs of the defect, so none of the numbers below is settled. That leaves no calculated state at a charge of 0 and −2, though one there may be stable. It may lie far lower, so any formation energy below may be far too high, and any charge beyond those that were calculated is a guess. The perfect crystal itself may gain by the distortion that one of the defect's states sets off. As the Fermi level rises through the gap, the defect's charge goes from +1 to −1, then −3. (+1/−1) isn't settled: at a charge of 0, a state that holds its hole may be missing. Whatever that state's energy, the charges +1 and −1 cross 2.55 eV above the valence-band top and 4.68 eV below the conduction-band bottom, so the acceptor level is at least that deep. The charge of +1 may not be stable at all, since the state at a charge of 0 may lie lower. (−1/−3) isn't settled: at a charge of −2, a state that holds its hole may be missing. Whatever that state's energy, the charges −1 and −3 cross 5.78 eV above the valence-band top and 1.45 eV below the conduction-band bottom. The charge of −1 may not be stable at all, since the state at a charge of −2 may lie lower.", "At a charge of −3, it has 1 S at 1.44 Å, 1 H at 1.65 Å and 1 Mg at 2.01 Å, and one O atom has moved 1.7 Å away from it. At a charge of −1, it has 2 H at 1.02 Å, and 2 H atoms have moved 1.3 to 1.6 Å off their sites. At a charge of +1, it has 1 H at 1.04 Å and 1 N at 1.23 Å, and one H atom has moved 1.6 Å away from it.", "Formation energy, not settled: 2.96 eV with the Fermi level in mid-gap (1.48 eV at the valence-band top and −3.56 eV at the conduction-band bottom), with a chemical potential, counted from the element at 0 K, of −0.55 eV for N, in equilibrium with elemental S, solid Mg(OH)₂ from the Materials Project, solid MgSO₄·H₂O from the Materials Project and solid MgSO₄·7H₂O from the Materials Project. By these energies the crystal can't form from H₂, N₂ and O₂ at 1000 K and 1 bar (−0.71 eV for H, −1.03 eV for N and −1.10 eV for O), so the growth that needs the least of those gases is taken, whether or not it is the best. Where the energy is below zero, the defect would form until it had moved the Fermi level.", "At a charge of +1, 0, −1, −2 and −3 at least one starting structure didn't settle, or rearranged the whole cell, and is left out. Not every starting structure settled in the search for a distortion that traps a hole at a charge of −3, so a lower state at a charge of −2 may have been missed.", "These further numbers aren't settled. At a charge of −2 the search for a trapped hole found one that is bound by 5.02 eV, but without the hole that structure didn't settle. The distortion that traps the hole costs 1.84 eV, so that its light would peak at 0.36 eV. With a calculated band mass of 8.1 free-electron masses, a hydrogen-like model would bind the hole at a charge of 0 by roughly 2.4 eV, though it doesn't hold for so tight an orbit. With a calculated band mass of 8.1 free-electron masses, a hydrogen-like model would bind the hole at a charge of −2 by roughly 21 eV, though it doesn't hold for so tight an orbit."], "on_the_method": {"known_error": "This sort of defect wasn't checked systematically, but donors' levels deeper than 0.1 eV were 0.4 eV from measured ones on average, and anion vacancies' 0.6 eV; formation energies were 0.5 eV off for Schottky and Frenkel pairs, nearly all in halides, and a like calculation of neutral oxygen vacancies was 0.8 eV off."}}, "run_times": {"this_property": ["Our DFT code, r²SCAN single point, 2 runs (76 atoms): 16 s (3×3×3 k-mesh) and 31 s (72 k-points) on 16 vCPUs (AMD EPYC).", "Our DFT code, r²SCAN single point with band energies, 4 runs (76 atoms): from 21 s (3×3×3 k-mesh, bands at 10 k-points) to 41 s (3×3×3 k-mesh, bands at 34 k-points) on 16 vCPUs, summing to 2.0 min.", "Our DFT code, HSE06 single point with band energies (76 atoms, 12 k-points, bands at 1 k-point): 2.6 min on 32 vCPUs (Intel Xeon).", "Our DFT code, r²SCAN DFPT Γ-point phonons, permittivity and Born charges with their ground state (76 atoms, 3×3×3 k-mesh, further k-points of its own for the field's response): 18 min on 16 vCPUs (Intel Xeon).", "pydefect, finite-size charge corrections, 36 runs: 2 to 5 s each on 4 vCPUs, summing to 1.8 min.", "Its runs, timed or not, include those on the perfect crystal, and any on an element, but not those behind its hull of competing phases."]}}